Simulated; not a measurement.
{"formula": "Am4Zr3TiO14", "space_group": "R-3m", "property": "magnetic ground state among collinear orders", "method": {"name": "r²SCAN", "program": "dft", "known_error": "On compounds of Ce, Yb and the actinides in our tests, it told rightly whether a magnet has a net moment or is an antiferromagnet in 29 of 41, and gave moments to 30 of 43 that have no magnetic order."}, "notes": ["The moments are spins alone, and a site's is that within a sphere whose radius is about 0.4 of its atom's shortest bond.", "A label such as Am1 counts that element's sites, in the structure's order.", "The values with spin–orbit coupling rest on a further run, with no atom moved and the spins started along c. All the others leave it out.", "Nearly all the compounds of Am from which the hull is built are copies of like elements' compounds, so a missing competing phase is likelier than usual.", "A partly filled 5f shell has several states in r²SCAN, and a calculation can end in one that is up to 0.1 eV per atom above the lowest, with another gap and another ranking of the magnetic orders. In our tests against measurement, r²SCAN bound trivalent americium too weakly, by about 0.8 eV for each Am atom, and tetravalent by 0.4. So it can make americium divalent where it really isn't.", "The moments on americium are the spins alone, without the orbital moment. In trivalent americium, the usual kind, the orbital moment cancels the spin, so americium may really have no moment.", "r²SCAN puts the filled 5f levels of americium too high and the empty ones too low, so the real gap may be much wider than r²SCAN's, as it was by 1.5 to 2 eV in our tests of three dioxides."], "caution": "Some of these results are doubtful; see the notes after them.", "values": {"magnetic_order": "ferromagnetic", "kind_of_order_is_decided_in_this_method": true, "net_moment_μB_per_formula_unit": 24.0, "magnetisation_T": 0.95, "site_moments_μB": {"Am1": 5.41, "Am2": 5.39, "O1": -0.07}, "with_spin_orbit": {"sizes_of_spin_moments_μB": {"Am": 5.21}, "net_spin_moment_μB_per_formula_unit": 23.36}, "without_it_on_the_same_k_points": {"sizes_of_spin_moments_μB": {"Am": 5.39}, "net_spin_moment_μB_per_formula_unit": 24.0}, "list_of_orders": [{"order": "parallel spins", "energy_meV_per_magnetic_atom": 0}, {"order": "spins opposed in none of the Am2–Am2 pairs at 3.73 Å, half of the Am1–Am2 pairs at 3.74 Å and half at 6.47 Å", "energy_meV_per_magnetic_atom": 3.9}, {"order": "spins opposed in none of the Am2–Am2 pairs at 3.73 Å, all of the Am1–Am2 pairs at 3.74 Å and all at 6.47 Å", "energy_meV_per_magnetic_atom": 7.0}]}, "structure": {"cell": {"a": 7.466, "c": 18.317}, "sites": [["Am", "3a", 0, 0, 0], ["Am", "9d", 0.5, 0, 0.5], ["Zr", "9e", 0.5, 0, 0], ["Ti", "3b", 0, 0, 0.5], ["O", "6c", 0, 0, 0.1255], ["O", "18h", 0.1316, 0.8684, 0.4448], ["O", "18h", 0.141, 0.859, 0.6982]], "relaxed_in": "r²SCAN", "starting_structure": "a guess, made by putting other elements into another crystal's structure, with its cell estimated from like compounds, by learned potentials and a fit to DFT's volumes"}, "ground_state": {"method": "r²SCAN", "program": "dft", "energy_above_hull_meV_per_atom": 5}, "notes_on_the_results": {"notes": ["By their coarse meshes of k-points, the list's energies can be several meV off.", "This is the lowest state found from seven collinear starts. The list's distances and energies, per Am, are from rougher runs with fewer k-points, on the structure relaxed from parallel spins. With the full k-points, and relaxed only where that promised a gain, the best other state lies 3.9 meV per Am higher. The list leaves out further states, from +9.0 up."]}}